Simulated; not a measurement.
{"formula": "UCu2P2", "space_group": "P-3m1", "property": "relaxed structure and formation energy", "method": {"name": "r²SCAN", "program": "dft", "known_error": "On compounds of Pa to Cm in our tests, with or without rVV10, it missed over 50 measured formation enthalpies by 0.07 to 0.08 eV per atom and 147 volumes by 2.2% on average."}, "notes": ["A learned potential took the relaxation's first steps, and DFT finished it. No distortion of lower symmetry was looked for, except any that an order of spins or orbitals brings, so the crystal may be unstable against one.", "The values with spin–orbit coupling rest on a further run, with no atom moved and the spins started along c. All the others leave it out. With Pa to Cm we haven't tested the coupling's effect on the formation energy, which can differ much between functionals.", "The hull is built from a list of measured and predicted phases of these elements, in the same method. Most of those were relaxed by a learned potential and then loosely by DFT, which in a few left the potential's cell as it was.", "In our tests the cohesive energies of 22 transition metals missed by 0.4 eV per atom on average, and a compound carries its elements' errors in proportion.", "In our tests the cohesive energies of Th to Cm missed by up to 1 eV per atom.", "The states at the Fermi level are averaged over about 0.1 eV.", "Our list of phases has no other structure of this formula, so none was compared.", "A partly filled 5f shell has several states in r²SCAN, and a calculation can end in one that is up to 0.1 eV per atom above the lowest, with another gap and another ranking of the magnetic orders. In our tests, r²SCAN's volumes for metals with moments on uranium ran from 4% too small to 7% too large.", "The moments on uranium are the spins alone, without the orbital moment, which opposes the spin and is usually as large or larger. The real moments on uranium, and their order, may be quite different, and in many such metals they vanish.", "Uranium has no stable isotope, so this crystal is radioactive.", "r²SCAN can give a metal moments that are too large, or that the real one lacks, and can choose the wrong order."], "caution": "Some of these results are doubtful; see the notes after them.", "structure": {"cell": {"a": 3.893, "c": 6.428}, "sites": [["U", "1a", 0, 0, 0], ["Cu", "2d", "1/3", "2/3", 0.3714], ["P", "2d", "1/3", "2/3", 0.7396]], "relaxed_in": "r²SCAN", "before_relaxation": {"source": "a calculated one from the Materials Project", "space_group": "P-3m1", "cell": {"a": 3.889, "c": 6.421}, "sites": [["U", "1a", 0, 0, 0], ["Cu", "2d", "1/3", "2/3", 0.3707], ["P", "2d", "1/3", "2/3", 0.7401]]}}, "values": {"formation_energy_eV_per_atom": -0.734, "energy_above_hull_meV_per_atom": 0, "cohesive_energy_eV_per_atom": 4.74, "band_gap_eV": 0.0, "states_at_fermi_level_per_eV_per_atom": 0.28, "unenhanced_sommerfeld_coefficient_mJ_per_K2_per_mol_of_atoms": 0.67, "density_g_per_cm3": 8.4, "volume_Å3_per_atom": 16.87, "magnetic_order": "antiferromagnetic", "kind_of_order_is_decided_in_this_method": true, "net_moment_μB_per_formula_unit": 0.0, "formation_energy_with_spin_orbit_eV_per_atom": -0.739, "band_gap_with_spin_orbit_eV": 0.0, "states_at_fermi_level_with_spin_orbit_per_eV_per_atom": 0.31, "dimensions_of_bonding": 3, "is_polar": false, "nearest_neighbours_Å": {"Cu–P": 2.36, "U–P": 2.8}, "neighbours": {"U": "6 P at 2.80 Å and 6 Cu at 3.28 Å [UP₆ octahedron]", "Cu": "4 P (3 at 2.36 and 1 at 2.37 Å), 3 Cu at 2.79 Å and 3 U at 3.28 Å [CuP₄ tetrahedron]", "P": "4 Cu (3 at 2.36 and 1 at 2.37 Å) and 3 U at 2.80 Å"}, "shortest_distances_of_other_pairs_Å": {"U–U": 3.89}, "lowest_mixture_of_other_formulas": [{"formula": "UCuP2", "space_group": "P4/nmm", "share_of_atoms": 0.8, "formation_energy_eV_per_atom": -0.807, "structure_is_by_analogy": true}, {"formula": "Cu", "share_of_atoms": 0.2}], "energy_above_that_mixture_meV_per_atom": -88}, "measured": ["The measured magnetic order of its U atoms is ferromagnetic (quoted by Delapalme et al., Journal of Physics: Condensed Matter, 1994).", "The measured Curie temperature of its U atoms is 216 K (quoted by Delapalme et al., Journal of Physics: Condensed Matter, 1994).", "A real order can be non-collinear, or repeat over a longer distance than any of the few arrangements that are calculated."], "notes_on_the_results": {"notes": ["The formation energy is relative to α-U, fcc Cu and black P (measured enthalpies usually start from red P or else from white P, which lies higher).", "The relaxed crystal is itself among the listed phases, one from the Materials Project, and the Materials Project or the COD lists a sample in its space group.", "Its electrons could fill whole bands, but these overlap the next by at least 0.94 eV. DFT can miss strong correlation in the 5f bands of uranium, so the real states at the Fermi level may be quite different."]}, "run_times": {"relaxation_and_ground_state": ["r²SCAN single point, 6 runs: from 12 s (5 atoms, 450 k-points, light settings) to 71 s (5 atoms, 1,352 k-points, spin-polarised) on 4 vCPUs (AMD EPYC), summing to 3.0 min.", "r²SCAN single point, 7 runs (spin-polarised): from 33 s (20 atoms, 144 k-points, light settings) to 3.7 min (10 atoms, 512 k-points) on 16 vCPUs (AMD EPYC), summing to 8.8 min.", "r²SCAN relaxation, 2 runs (spin-polarised): 50 s (5 atoms, 576 k-points, 7 steps) and 2.0 min (10 atoms, 216 k-points, 8 steps) on 16 vCPUs (AMD EPYC).", "r²SCAN single point with band energies (10 atoms, 676 k-points, bands at 178 k-points, spin-polarised): 31 s on 16 vCPUs (AMD EPYC).", "r²SCAN single point with density of states (10 atoms, 144 k-points, 1,152-point k-mesh for the density of states, spin-polarised): 18 s on 16 vCPUs (AMD EPYC).", "r²SCAN+SOC single point with density of states (10 atoms, 144 k-points, 1,152-point k-mesh for the density of states): 2.4 min on 16 vCPUs (AMD EPYC).", "Together these used 4.2 vCPU-hours."]}}